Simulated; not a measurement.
{"formula": "Zn(BF4)2", "space_group": "C2/c", "property": "phonon spectrum", "method": {"name": "harmonic phonons by finite displacements in r²SCAN+rVV10", "program": "The DFT code for the forces and phonopy 4.13 for the interpolation, with our own scripts for the force constants and sums", "known_error": "In our tests of r²SCAN on insulators without moments, the highest optical frequency at Γ, without any longitudinal shift, was typically 1.3% from the measured one (91 crystals) and the entropy at 298 K 1.2% (62), with nine in ten within about 6 and 4%, but one soft polar mode was 30% too low."}, "notes": ["The force constants are from frozen waves at 6 distinct wavevectors, on a superlattice that is at least 12 Å across.", "The LO–TO splitting is from Born charges and ε∞ found by perturbation theory with r²SCAN.", "The optical frequencies at Γ are without the shift of the longitudinal modes.", "The sums over the modes are given whether or not the crystal survives to each temperature, and leave out anharmonicity and thermal expansion.", "An instability between the calculated wavevectors could be missed, as could a weak one to a uniform strain.", "The Debye temperature is that of a Debye spectrum with the same mean frequency, and can lie far from the usual one, which rests on the sound waves.", "The dispersion's lines are in the reciprocal axes of the conventional cell, and run from Γ up to the wave that doubles the primitive cell. A point with * is interpolated, which is least sure for the lowest branches, and can make a real mode imaginary. At ζ = 0 the longitudinal modes have their shift for that direction.", "Wavevectors q are in the reciprocal axes of the conventional cell.", "The remaining notes are on the crystal's structure and ground state.", "The gap of a halide in r²SCAN+rVV10 is typically 25 to 35% too narrow, by our tests."], "caution": "Some of these results are doubtful; see the notes after them.", "values": {"has_imaginary_modes": false, "highest_frequency_cm-1": 1334, "optical_frequencies_at_gamma_cm-1": [54, 61, 66, 74, 83, 84, 89, 104, 106, 110, 128, 128, 142, 144, 144, 165, 172, 177, 183, 212, 221, 222, 231, 242, 246, 279, 297, 324, 327, 337, 338, 413, 427, 441, 453, 489, 493, 498, 499, 501, 503, 511, 513, 569, 575, 576, 588, 752, 754, 754, 762, 920, 931, 935, 948, 950, 960, 973, 1032, 1245, 1250, 1250, 1262], "highest_longitudinal_frequency_at_gamma_cm-1": 1334, "frequencies_at_zone_boundary_cm-1": {"q = (1, 0, 1/2)": [38, 38, 44, 44, 67, 67, 80, 80, 95, 95, 103, 103, 116, 116, 135, 135, 137, 137, 174, 174, 181, 181, 206, 206, 230, 230, 267, 267, 278, 278, 322, 322, 342, 342, 418, 418, 450, 450, 491, 491, 500, 500, 504, 504, 511, 511, 572, 572, 583, 583, 754, 754, 759, 759, 922, 922, 948, 948, 975, 975, 1021, 1021, 1247, 1247, 1274, 1274], "q = (1/2, 1/2, 0)": [38, 48, 49, 52, 54, 71, 76, 85, 92, 94, 102, 103, 106, 110, 133, 136, 137, 142, 151, 185, 185, 188, 195, 217, 230, 230, 241, 250, 294, 297, 327, 331, 333, 338, 414, 432, 437, 451, 492, 495, 496, 497, 501, 505, 510, 512, 573, 576, 580, 587, 751, 755, 759, 762, 909, 932, 935, 941, 963, 982, 991, 1024, 1241, 1262, 1265, 1314], "q = (1/2, 1/2, 1/2)": [38, 43, 46, 56, 62, 69, 74, 77, 90, 96, 98, 104, 105, 118, 130, 136, 142, 148, 159, 165, 179, 192, 202, 207, 231, 238, 268, 272, 274, 274, 326, 331, 334, 337, 422, 422, 448, 448, 492, 493, 498, 498, 502, 503, 511, 511, 576, 576, 580, 582, 754, 754, 758, 760, 919, 920, 931, 959, 978, 985, 995, 997, 1241, 1252, 1276, 1310], "q = (1, 0, 0)": [39, 46, 47, 62, 62, 73, 74, 82, 83, 88, 108, 113, 114, 114, 125, 131, 142, 148, 165, 176, 182, 186, 198, 220, 222, 237, 241, 255, 283, 299, 323, 323, 338, 345, 409, 428, 438, 454, 489, 491, 498, 500, 506, 507, 512, 512, 569, 574, 587, 587, 752, 754, 755, 763, 918, 929, 931, 934, 937, 975, 1008, 1082, 1249, 1250, 1251, 1288], "q = (0, 0, 1/2)": [41, 41, 49, 49, 63, 63, 72, 72, 82, 82, 106, 106, 112, 112, 142, 142, 146, 146, 174, 174, 183, 183, 198, 198, 237, 237, 265, 265, 283, 283, 325, 325, 338, 338, 418, 418, 452, 452, 492, 492, 497, 497, 503, 503, 512, 512, 572, 572, 583, 583, 753, 753, 759, 759, 930, 930, 945, 945, 951, 951, 1058, 1058, 1246, 1246, 1262, 1262]}, "dispersion_cm-1": {"(ζ, 0, 0)": {"ζ = 0": [0, 0, 0, 54, 66, 74, 74, 83, 84, 89, 104, 107, 110, 128, 128, 142, 144, 146, 165, 172, 177, 185, 212, 221, 222, 231, 242, 252, 279, 297, 324, 327, 337, 338, 413, 427, 441, 453, 489, 496, 498, 499, 501, 503, 511, 513, 573, 575, 576, 588, 752, 754, 754, 762, 920, 935, 940, 950, 960, 973, 1019, 1032, 1245, 1250, 1262, 1275], "ζ = 1/2*": [22, 33, 47, 49, 69, 72, 76, 81, 85, 90, 97, 111, 112, 115, 135, 136, 143, 147, 163, 177, 179, 185, 203, 221, 223, 234, 241, 254, 281, 298, 323, 324, 338, 342, 411, 427, 440, 454, 490, 492, 497, 501, 502, 506, 511, 513, 571, 573, 582, 588, 752, 754, 755, 763, 924, 926, 940, 942, 955, 965, 1015, 1059, 1248, 1249, 1258, 1281], "ζ = 1": [39, 46, 47, 62, 62, 73, 74, 82, 83, 88, 108, 113, 114, 114, 125, 131, 142, 148, 165, 176, 182, 186, 198, 220, 222, 237, 241, 255, 283, 299, 323, 323, 338, 345, 409, 428, 438, 454, 489, 491, 498, 500, 506, 507, 512, 512, 569, 574, 587, 587, 752, 754, 755, 763, 918, 929, 931, 934, 937, 975, 1008, 1082, 1249, 1250, 1251, 1288]}, "(0, ζ, 0)": {"ζ = 0": [0, 0, 0, 54, 61, 66, 74, 83, 84, 92, 104, 105, 110, 128, 128, 142, 144, 148, 165, 172, 177, 183, 213, 221, 222, 231, 242, 246, 297, 300, 324, 327, 338, 338, 413, 427, 441, 453, 489, 493, 497, 499, 501, 506, 511, 513, 569, 576, 583, 588, 752, 754, 762, 762, 920, 931, 935, 948, 960, 970, 973, 1033, 1245, 1251, 1262, 1334], "ζ = 1/2*": [37, 44, 50, 60, 61, 65, 71, 85, 93, 93, 96, 101, 110, 116, 129, 139, 139, 143, 146, 180, 188, 189, 195, 218, 229, 230, 241, 251, 295, 296, 328, 329, 334, 338, 415, 432, 436, 451, 492, 494, 496, 497, 502, 506, 510, 512, 571, 577, 580, 587, 751, 755, 759, 764, 914, 924, 929, 943, 953, 984, 993, 1028, 1246, 1246, 1271, 1321], "ζ = 1": [39, 46, 47, 62, 62, 73, 74, 82, 83, 88, 108, 113, 114, 114, 125, 131, 142, 148, 165, 176, 182, 186, 198, 220, 222, 237, 241, 255, 283, 299, 323, 323, 338, 345, 409, 428, 438, 454, 489, 491, 498, 500, 506, 507, 512, 512, 569, 574, 587, 587, 752, 754, 755, 763, 918, 929, 931, 934, 937, 975, 1008, 1082, 1249, 1250, 1251, 1288]}, "(0, 0, ζ)": {"ζ = 0": [0, 0, 0, 54, 65, 66, 74, 83, 84, 89, 104, 106, 110, 128, 128, 142, 144, 144, 165, 172, 177, 191, 212, 221, 222, 242, 242, 263, 279, 297, 324, 327, 337, 338, 413, 427, 450, 453, 489, 494, 497, 499, 501, 503, 511, 513, 571, 575, 576, 588, 753, 754, 754, 762, 920, 931, 935, 950, 960, 973, 1032, 1075, 1245, 1250, 1254, 1262], "ζ = 1/4*": [22, 27, 34, 55, 61, 71, 72, 78, 79, 88, 105, 107, 107, 118, 138, 143, 144, 145, 168, 175, 181, 184, 201, 213, 229, 241, 250, 270, 276, 293, 324, 326, 337, 338, 414, 424, 451, 453, 490, 494, 497, 498, 501, 503, 511, 513, 571, 574, 579, 587, 753, 753, 756, 761, 922, 935, 936, 946, 956, 964, 1042, 1070, 1244, 1249, 1258, 1262], "ζ = 1/2": [41, 41, 49, 49, 63, 63, 72, 72, 82, 82, 106, 106, 112, 112, 142, 142, 146, 146, 174, 174, 183, 183, 198, 198, 237, 237, 265, 265, 283, 283, 325, 325, 338, 338, 418, 418, 452, 452, 492, 492, 497, 497, 503, 503, 512, 512, 572, 572, 583, 583, 753, 753, 759, 759, 930, 930, 945, 945, 951, 951, 1058, 1058, 1246, 1246, 1262, 1262]}}, "density_of_states": {"bin_width_cm-1": 100, "percent_of_modes": [16, 18, 11, 6, 12, 12, 0, 6, 0, 10, 2, 0, 5, 1]}, "mean_frequency_cm-1": 447, "mean_frequency_by_element_cm-1": {"Zn": 171, "B": 893, "F": 369}, "debye_temperature_of_the_mean_frequency_K": 857, "widest_gap_cm-1": 162, "branch_groups": [{"branches": 30, "range_cm-1": [0, 300], "kinetic_energy_percent": {"F": 75, "Zn": 19}}, {"branches": 4, "range_cm-1": [322, 345], "kinetic_energy_percent": {"F": 99}}, {"branches": 4, "range_cm-1": [409, 455], "kinetic_energy_percent": {"F": 96}}, {"branches": 8, "range_cm-1": [489, 513], "kinetic_energy_percent": {"F": 93}}, {"branches": 4, "range_cm-1": [569, 589], "kinetic_energy_percent": {"F": 94}}, {"branches": 4, "range_cm-1": [751, 764], "kinetic_energy_percent": {"F": 97}}, {"branches": 8, "range_cm-1": [909, 1090], "kinetic_energy_percent": {"B": 80, "F": 20}}, {"branches": 4, "range_cm-1": [1241, 1334], "kinetic_energy_percent": {"B": 76, "F": 24}}], "zero_point_energy_meV_per_atom": 83.0, "vibrational_free_energy_meV_per_atom": {"50 K": 83, "100 K": 80, "200 K": 68, "298 K": 50, "600 K": -39, "1000 K": -209}, "vibrational_entropy_J_per_K_mol_atoms": {"50 K": 2.8, "100 K": 7.2, "200 K": 14.9, "298 K": 21.0, "600 K": 34.8, "1000 K": 46.5}, "isochoric_heat_capacity_J_per_K_mol_atoms": {"50 K": 4.4, "100 K": 8.5, "200 K": 13.8, "298 K": 17.1, "600 K": 21.9, "1000 K": 23.7}, "isochoric_specific_heat_at_298_K_J_per_g_K": 0.788, "mean_on_site_force_constant_N_per_m": {"Zn": 175, "B": 590, "F": 235}, "rms_displacement_along_one_axis_at_298_K_Å": {"Zn": 0.162, "B": 0.153, "F": 0.172}, "rms_displacement_along_one_axis_at_0_K_Å": {"Zn": 0.054, "B": 0.062, "F": 0.071}, "rms_displacement_by_axis_at_298_K_Å": {"Zn": {"a": 0.167, "b": 0.171, "c": 0.116}, "B": {"a": 0.142, "b": 0.169, "c": 0.128}, "F": {"a": 0.164, "b": 0.187, "c": 0.149}}}, "structure": {"cell": {"a": 12.189, "b": 6.234, "c": 8.811, "beta": 131.39}, "sites": [["Zn", "4e", 0, -0.0259, 0.25], ["B", "8f", 0.0929, 0.258, 0.537], ["F", "8f", 0.0534, 0.2255, 0.1468], ["F", "8f", 0.096, 0.2344, 0.7019], ["F", "8f", 0.1675, 0.0789, 0.5389], ["F", "8f", 0.1484, 0.4477, 0.5459]], "relaxed_in": "r²SCAN+rVV10", "starting_structure": "a calculated one from the Alexandria database"}, "ground_state": {"method": "r²SCAN+rVV10", "program": "dft", "energy_above_hull_meV_per_atom": 40, "magnetic_order": "none"}, "notes_on_the_results": {"notes": ["The zone's boundary is listed only where a wave doubles the cell. The softest mode there has 49% of its kinetic energy on Zn and 46% on F. Zn moves furthest.", "The displacements are rough, since they rest on long waves that slide layers, chains or molecules past one another.", "The remaining notes are on the crystal's structure and ground state.", "The crystal lies 40 meV per atom above another structure of this formula, one from our own calculations in space group P-3."]}, "run_times": {"this_property": ["r²SCAN+rVV10 single point (22 atoms, 48 k-points): 20 s on 4 vCPUs (AMD EPYC).", "r²SCAN+rVV10 single point, 151 runs: from 7 s (22 atoms, 48 k-points) to 20 s (44 atoms, 24 k-points) on 16 vCPUs (AMD EPYC), summing to 32 min.", "r²SCAN DFPT permittivity and Born charges with their ground state (22 atoms, 45 k-points, further k-points of its own for the field's response): 13 s on 16 vCPUs (AMD EPYC).", "phonopy, phonon spectrum and thermal properties from given force constants (22 atoms): 12 s on 4 vCPUs (AMD EPYC).", "phonopy, phonon density of states from given force constants (22 atoms): 6 s on 4 vCPUs (AMD EPYC).", "phonopy, phonon dispersion from given force constants (22 atoms): 2 s on 4 vCPUs (AMD EPYC).", "Together these used 8.7 vCPU-hours."]}}